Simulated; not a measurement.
{"formula": "AgSc6S4", "space_group": "Cmcm", "property": "optical response and colour of a metal", "method": {"name": "r²SCAN", "program": "dft", "known_error": "In our tests on 21 metals, its reflectance near 633 nm missed the measured one by 4 percentage points in the median, but by 19 to 28 in copper, TiN and AuAl₂, and in an earlier test by 38 in VN."}, "notes": ["The spectrum is that of independent particles, without local fields or spin–orbit coupling. The free electrons' damping isn't calculated, but taken as 0.1 eV. The transitions between bands are smeared by 0.1 eV, and their lifetimes, which would smooth peaks and dips, are left out.", "A reflectance is a flat surface's at normal incidence, and the colour is that of its mirror reflection in daylight. They and ε are means over polarisations. The film is free-standing and has that mean ε, and the sunlight is AM1.5G. The sphere is far smaller than the wavelength, and a value for a range is a mean over photon energy.", "The lowest plasmon is taken as the first energy at which ε₁ rises through zero with an ε₂ under 2, or under 5 if that zero is sharp. The strongest peak of energy loss can lie far higher. Over 8 eV ε₁ often grazes zero, so the plasmon can be many eV wide, and another zero could have counted. Its energy hasn't been tested against measurement."], "values": {"unscreened_plasma_energy_of_free_electrons_eV": 2.64, "least_unscreened_plasma_energy_over_polarisations_eV": 1.85, "polarisation_of_plasmon_and_onset": "along a", "lowest_plasmon_eV": 12.35, "interband_onset_eV": null, "reflectance_percent": {"450 nm": 36, "550 nm": 47, "633 nm": 56, "650 nm": 56}, "permittivity_at_633_nm": {"ε1": -5.0, "ε2": 11}, "interband_ε2": {"0.5 eV": 63, "0.75 eV": 35, "1 eV": 28, "1.25 eV": 27, "1.5 eV": 17, "2 eV": 10, "3 eV": 5.5, "5 eV": 4.9}, "plasmonic_quality_−ε1/ε2_at_633_nm": 0.46, "colour_CIELAB": {"L*": 75, "a*": 4, "b*": 14, "C*": 14}, "sunlight_absorbed_by_an_opaque_piece_percent": 45, "daylight_through_a_10_nm_film_percent": 47, "width_of_hyperbolic_range_eV": 0.0, "absorption_of_a_small_sphere_in_water_um2_per_um3": {"400 to 700 nm": 32, "700 to 1350 nm": 7.1}, "mean_interband_ε2_from_800_to_2500_nm": 31}, "structure": {"cell": {"a": 3.666, "b": 12.104, "c": 18.889}, "sites": [["Ag", "4c", 0, 0.1641, 0.25], ["Sc", "4a", 0, 0, 0], ["Sc", "4c", 0, 0.8428, 0.25], ["Sc", "8f", 0, 0.274, 0.0864], ["Sc", "8f", 0, 0.454, 0.6621], ["S", "8f", 0, 0.0891, 0.6228], ["S", "8f", 0, 0.3608, 0.5401]], "relaxed_in": "r²SCAN", "starting_structure": "a guess, made by putting other elements into another crystal's structure, and relaxing or resizing it with learned potentials"}, "ground_state": {"method": "r²SCAN", "program": "dft", "energy_above_hull_meV_per_atom": 0, "magnetic_order": "none"}, "notes_on_the_results": {"notes": ["The free electrons' plasma energy is 2.64 eV (3.3 along a, 2.6 along b and 1.8 along c). The plasmon is given for light polarised along a, where the crystal conducts best. That polarisation's ε₁ first rises through zero at 2.76 eV, but with an ε₂ of 6.1 that is too damped to count as a plasmon. The lowest zero that is sharp, or has little loss, is the plasmon at 12.35 eV.", "Up to 8 eV, the mean ε₂ of the transitions between bands has a local peak of 6.6 at 6.3 eV. For light polarised along a, the ε₂ of the transitions between bands is already over 1 at 0.3 eV, the lowest energy that is looked at, so no onset is given. A clear window, in which it stays under 1 just above the plasmon, is looked for only where the plasmon lies under 5 eV.", "At 633 nm, depending on the polarisation, it reflects 55% along a, 53% along b and 59% along c, a contrast of 6 points.", "Between 0.5 and 5 eV, a small sphere of it in water absorbs with its most prominent peak at 3.92 eV, where its cross-section for each volume is 43 μm² per μm³ and ε is 0.63 + 4.0i for the polarisation that absorbs most. The sphere's plasmon needs ε₁ near −3.5 and a small ε₂.", "From 0.51 eV to 1.21 eV, ε₁ is negative for one polarisation and positive for another, and that is the widest of several such stretches. But to count as hyperbolic it has to be larger in size than ε₂ in both, and no such range is 0.05 eV wide. Within that stretch it comes nearest at 0.93 eV, where ε is −19 + 25i along a, −5.9 + 29i along b and 8.8 + 33i along c."]}, "run_times": {"this_property": ["r²SCAN single point with independent-particle optics (22 atoms, 160 k-points, 293 bands, k·p interpolation between the k-points): 2.0 min on 16 vCPUs (AMD EPYC)."]}}